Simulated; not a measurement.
{"formula": "C19H12O2S", "space_group": "P-1", "property": "spin–orbit splittings at the band edges", "method": {"name": "r²SCAN with spin–orbit coupling", "program": "dft", "known_error": "In our tests on 11 semiconductors with no atom heavier than tellurium, r²SCAN's split-off energies were typically 5% under the measured ones (in Carrier and Wei, arXiv:cond-mat/0403409), while its gaps are usually too narrow, and its spin splittings have had only one test against measurement (Sakano et al., arXiv:1205.3005)."}, "notes": ["The bands, and so the gap, were made self-consistent with spin–orbit coupling, with no atom moved.", "The crystal has an inversion, which with time reversal keeps every level twofold, so no band's spins are split.", "Coordinates of k are in the reciprocal axes of the conventional cell."], "caution": "The crystal's structure or ground state is in some doubt; see the notes after the results.", "structure": {"cell": {"a": 5.997, "b": 7.34, "c": 15.32, "alpha": 97.71, "beta": 99.57, "gamma": 95.76}, "sites": [["C", "2i", 0.0036, 0.0986, 0.2852], ["C", "2i", 0.014, 0.5398, 0.2053], ["C", "2i", 0.0252, 0.0108, 0.1317], ["C", "2i", 0.0603, 0.1812, 0.38], ["C", "2i", 0.0741, 0.3107, 0.5616], ["C", "2i", 0.0844, 0.6276, 0.2939], ["C", "2i", 0.087, 0.3827, 0.6556], ["C", "2i", 0.1285, 0.101, 0.2171], ["C", "2i", 0.127, 0.7928, 0.49], ["C", "2i", 0.1292, 0.8555, 0.5792], ["C", "2i", 0.1965, 0.0808, 0.8854], ["C", "2i", 0.2125, 0.5365, 0.8137], ["C", "2i", 0.2202, 0.9929, 0.732], ["C", "2i", 0.2421, 0.6589, 0.9782], ["C", "2i", 0.2597, 0.2786, 0.4305], ["C", "2i", 0.2641, 0.3414, 0.5204], ["C", "2i", 0.312, 0.9736, 0.6472], ["C", "2i", 0.3221, 0.083, 0.8164], ["C", "2i", 0.3518, 0.6303, 0.8968], ["H", "2i", 0.0602, 0.6688, 0.9621], ["H", "2i", 0.1205, 0.0146, 0.0776], ["H", "2i", 0.1259, 0.5307, 0.1567], ["H", "2i", 0.2534, 0.7002, 0.3199], ["H", "2i", 0.2669, 0.5411, 1.0142], ["H", "2i", 0.275, 0.8277, 0.4604], ["H", "2i", 0.2708, 0.1509, 0.9526], ["H", "2i", 0.3001, 0.1725, 0.228], ["H", "2i", 0.3287, 0.7842, 0.0218], ["H", "2i", 0.4103, 0.3028, 0.4013], ["H", "2i", 0.4217, 0.4149, 0.5604], ["H", "2i", 0.4948, 0.1534, 0.8278], ["O", "2i", 0.4428, 0.3205, 0.0982], ["O", "2i", 0.4955, 0.0434, 0.6355], ["S", "2i", 0.3369, 0.4999, 0.7199]], "relaxed_in": "r²SCAN+rVV10", "starting_structure": "a measured one from the Crystallography Open Database"}, "values": {"r²SCAN_gap_without_the_coupling_eV": 1.43, "r²SCAN_gap_with_the_coupling_eV": 1.43, "valence_top_at": "near k = (−0.1, 0.5, 0.12)", "conduction_bottom_at": "near k = (0.46, −0.25, 0.33)", "valence_spin_splitting_meV": 0, "valence_spin_splitting_coefficient_α_eV_Å": 0, "conduction_spin_splitting_meV": 0, "conduction_spin_splitting_coefficient_α_eV_Å": 0}, "ground_state": {"method": "r²SCAN+rVV10", "program": "dft", "energy_above_hull_meV_per_atom": 194, "magnetic_order": "none"}, "notes_on_the_results": {"notes": ["Without the coupling, neither edge is a threefold level that lies clear of the other bands, so no split-off energy is given.", "The remaining notes are on the crystal's structure and ground state.", "Its volume ends 7% smaller than in the measured structure from which it began. The calculation leaves out thermal and zero-point expansion.", "In our tests on crystals of molecules, so narrow a gap in r²SCAN+rVV10 was typically 25 to 40% narrower than HSE06's, which may itself be too narrow."]}, "run_times": {"this_property": ["r²SCAN single point, 2 runs (68 atoms): 12 s (18 k-points) and 20 s (70 k-points) on 16 vCPUs.", "r²SCAN single point with band energies, 3 runs (68 atoms, 18 k-points): from 12 s (bands at 15 k-points) to 23 s (bands at 54 k-points) on 16 vCPUs, summing to 50 s.", "r²SCAN+SOC single point with band energies (68 atoms, 18 k-points, with a search for the band edges over many further k-points): 36 s on 16 vCPUs (AMD EPYC).", "Together these used 31 vCPU-minutes."]}}